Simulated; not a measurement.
{"formula": "Ru4Rh2Pt3", "space_group": "C2/m", "property": "orbital make-up of the electronic states", "method": {"name": "r²SCAN, with Löwdin's projections of the states", "program": "our DFT code", "known_error": "In our tests on 61 crystals, our DFT code and VASP agreed within 0.05 eV on a centre and 1 point on a share nine times in ten, but another choice of orbitals often changes a share by 10 to 60% of itself, and typically moves a centre by 0.1 eV, or by 0.3 for an early metal's d and 0.7 for a metal's p."}, "notes": ["Our DFT code projects the states on free atoms' orbitals, made orthogonal by Löwdin's method, and our own script averages over energy, so counts and shares are approximate.", "A shell's centre is the mean energy of the middle 80% of its filled states, over all its element's atoms, and its marks are the means around their 10% and 90% points. Its count includes its share of the bonds, so a formally empty shell has one too.", "Energies are from the Fermi level, and states are counted down to −12 eV. A shell may have gaps between its marks, so its centre is a mean and needn't be a level. Weight in a distant band can pull a mark far out, and the centre too.", "Densities of states are of both spins, and are converged to about 5%, except beside narrow peaks and in dips. Those at the Fermi level are averaged over about 0.1 eV, so beside a steep edge they take in its tail.", "The rest of the states lies in shells that aren't named, such as most elements' outer s, or in no orbital, as between the atoms. Most metals' empty p shells aren't projected on, so their neighbours' counts and shares take in part of that weight.", "These states are calculated without spin–orbit coupling, which would split Pt 5d."], "values": {"filled_shells": {"Ru 4d": {"electrons_per_atom": 7.1, "centre_eV": -3.17, "lower_mark_eV": -6.0, "upper_mark_eV": -0.7}, "Rh 4d": {"electrons_per_atom": 8.1, "centre_eV": -3.19, "lower_mark_eV": -5.8, "upper_mark_eV": -0.8}, "Pt 5d": {"electrons_per_atom": 8.8, "centre_eV": -4.0, "lower_mark_eV": -6.3, "upper_mark_eV": -1.2}}, "states_at_the_fermi_level_per_eV_per_atom": 0.97, "mean_states_per_eV_per_atom_in_ranges_from_the_fermi_level": {"−1.5 to 0 eV": 1.06, "−0.3 to 0 eV": 0.91, "0 to 0.3 eV": 1.02, "0 to 1.5 eV": 1.12}, "shares_at_the_fermi_level_percent": {"Ru 4d": 47, "Pt 5d": 24, "Rh 4d": 22, "the rest": 7}, "states_at_the_fermi_level_per_eV_per_atom_of_its_element": {"Ru 4d": 1.03, "Rh 4d": 0.97, "Pt 5d": 0.7}}, "structure": {"cell": {"a": 11.575, "b": 3.816, "c": 6.074, "beta": 108.5}, "sites": [["Ru", "4i", 0.1177, 0, 0.6752], ["Ru", "4i", 0.3252, 0, 0.0022], ["Rh", "4i", 0.2253, 0, 0.3317], ["Pt", "2a", 0, 0, 0], ["Pt", "4i", 0.4454, 0, 0.6667]], "relaxed_in": "r²SCAN", "starting_structure": "a calculated one from the Alexandria database"}, "ground_state": {"method": "r²SCAN", "program": "our DFT code", "energy_above_hull_meV_per_atom": 24, "magnetic_order": "none"}, "notes_on_the_results": {"notes": ["Within 1.5 eV of the Fermi level the density of states, per eV and atom and averaged over about 0.1 eV, is highest (1.54) at +0.80 eV. Within 1.5 eV of the Fermi level it is lowest (0.40) at the upper end of that range."]}, "run_times": {"this_property": ["Our DFT code, r²SCAN single point with density of states (9 atoms, 600 k-points, 3,888-point k-mesh for the density of states): 67 s on 16 vCPUs (AMD EPYC)."]}}